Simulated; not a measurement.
{"step": "Rh(acac)(cod)* + O* → Rh(cyclo[CH2CH2CHCHCH2CHCHCH])(acac)* + OH*", "abbreviations": {"acac": "acetylacetonate, C5H7O2", "cod": "1,5-cyclooctadiene, C8H12"}, "face": "Rh(211)", "about": "Part of a network of reactions for the thermal atomic layer deposition of Rh on itself. The slab was cut from the crystal at rev-vdW-DF2's lattice (a = 3.811 Å), and is 8.4 Å thick, with its lowest 50% of atoms held. It has (111) terraces three atoms wide, between (100) steps. In rev-vdW-DF2's tests of this slab with Cl, CO and an adatom, a finer k-mesh than the energies' moved an energy of adsorption by up to 0.02 eV (1.3%), a wider cell (where the site was the same) by 0.006 eV (0.4%), and more held layers by 0.03 eV (1.7%), where the percentages are of those energies' mean size. The clean slab has no moment in rev-vdW-DF2, but r²SCAN+rVV10 has a magnetic state that is 2 meV an atom lower, which isn't used.", "method": "Plane-wave PAW DFT in our DFT code. rev-vdW-DF2 made the structures and vibrations, from starts that learned potentials proposed, and r²SCAN+rVV10, optB88-vdW and RPBE are single points on those structures. optB88-vdW is close kin to rev-vdW-DF2, so their agreement shows little, and RPBE has no dispersion, so it binds large fragments too weakly. A star marks what is adsorbed. Each fragment is alone in its cell on a clean face, where a film that grows is crowded and rough. Energies are electronic, with no zero-point energy unless they say so. The slab is Rh120, with its lowest 60 atoms held, in a cell of 1.78 nm² by 27.5 Å, with a dipole correction. Its k-mesh is 2×2 shifted for structures and 2×2 shifted for energies, which are extrapolated from a Gaussian smearing of 0.2 eV. Each energy had a search for lower electronic states. rev-vdW-DF2's also tested for a magnet, and the other methods have spin only where it found one. Wavenumbers are with the slab held still, so by the reduced mass the stretch of a bond to one of its atoms is too low, by up to about half where that atom is much the lighter. Reactants and products are each at their lowest found, and apart, from runs that aren't among those timed here. For a metal complex that any cycle doses, a whole silane, H2, O2, O3 and N2O, that is only among the forms in which it lands from the gas. Atoms count as bonded within 1.22 times the sum of their covalent radii plus 0.1 Å, and hollows of different stacking aren't told apart.", "search": "The learned potential PET-MAD began 18 scans and 40 guesses with the bonds half made, and refined the lowest, which it also tried at 24 other places. Another learned potential climbed from 32 copies of the lowest tops. A second search began from a low pose of Rh(acac)(cod)* that DFT had relaxed. DFT tried 6 of the lowest paths, and a lower one may exist. Moves between sites and conformers are taken to be faster than the step. One calculator jumped between all these structures, which is the likely cause of any warning on its trajectory's energy.", "known_errors": ["Against 15 barriers of small molecules on Ru, Rh, Ir and NiAl, derived from measurements (three are those of functionals that match molecular beams, one of them RPBE), the mean absolute error was 0.41 eV (46% of the mean size) in rev-vdW-DF2, 0.50 (55%) in r²SCAN+rVV10, 0.35 (39%) in optB88-vdW and 0.16 (18%) in RPBE. On average rev-vdW-DF2 put the 7 from the gas 0.56 eV (77%) too low, the 5 splittings on the surface 0.29 eV (31%) too low and the 3 recombinations 0.28 eV (22%) too high. In rev-vdW-DF2, 29 differences between them of over 0.2 eV (0.87 on average) were 58% off, and 86% had the right sign. So rev-vdW-DF2 missed our pass mark (0.2 eV and 25%, with differences under 50% off and 85% right in sign). RPBE met it. Trends between faces are barely tested. No measured case had a halogen, a precursor or a large ligand, or was on Mo or a silicide.", "In all 26 whole reactions that were checked against tabulated enthalpies (of metal halides, carbonyls and RuO₄), all four methods put the way from the gaseous precursor to the film too far uphill, by a mean 1.6 to 1.9 eV a molecule (47% to 57% of the mean size). Their spread doesn't show this error, and how it's shared among the steps is unknown.", "A random 162 steps were searched again on PET-MAD alone, about three times as hard and from another seed. In rev-vdW-DF2 its top was over 0.1 eV lower (about 14% of a typical barrier) in 24, and that much higher in 11. Only 10 of the lower ones were converged saddles that lead to the products, and those were at most 0.5 eV lower.", "As a test of the program alone, VASP made r²SCAN+rVV10 single points on the same structures for 1099 steps of smaller fragments without spin. Its barriers differed from our DFT code's by a mean 0.004 eV (0.6% of their mean size), and by at most 0.03."], "outcome": "The top is a saddle that was converged on DFT's forces, with a negative curvature along its mode. DFT relaxations from its two sides gave the structures before and after it. Those could stop at 0.05 eV/Å, so either may be a shelf and no true minimum.", "top_above_the_reactants_eV": {"rev-vdW-DF2": 1.58, "r²SCAN+rVV10": 1.67, "optB88-vdW": 1.53, "RPBE": 1.79, "range": "0.26 eV, 16% of their mean size (0.14 eV without RPBE)"}, "reaction_energy_eV": {"rev-vdW-DF2": -0.88, "r²SCAN+rVV10": -0.95, "optB88-vdW": -0.93, "RPBE": -0.98, "range": "0.10 eV, 11% of their mean size (0.07 eV without RPBE)", "signs": "agree"}, "rates": {"about": "By transition-state theory, at kT/h over the highest in free energy of the top and the two sides, with no tunnelling, diffusion or count of equivalent paths. Where two fragments meet, a constant is per site, and is to be multiplied by both coverages. The adsorbate's atoms vibrate harmonically on a rigid slab, with imaginary modes and those under 50 cm⁻¹ raised to that, which understates the entropy of what is loosely bound.", "°C": [200, 300, 400], "forward": {"rev-vdW-DF2_zero_point_change_to_the_top_eV": -0.14, "rev-vdW-DF2_prefactor_over_the_top_at_300_°C_per_s": "7.9e+12", "log10_rate_constant_per_s": {"rev-vdW-DF2": [-2.5, 0.3, 2.2], "r²SCAN+rVV10": [-3.5, -0.6, 1.5], "optB88-vdW": [-2.0, 0.7, 2.6], "RPBE": [-4.7, -1.6, 0.6], "range": [2.7, 2.3, 2.0], "range_without_RPBE": [1.5, 1.3, 1.1]}}, "backward": {"rev-vdW-DF2_zero_point_change_to_the_top_eV": -0.16, "rev-vdW-DF2_prefactor_over_the_top_at_300_°C_per_s": "9.2e+11", "log10_rate_constant_per_s": {"rev-vdW-DF2": [-12.6, -8.3, -5.3], "r²SCAN+rVV10": [-14.2, -9.7, -6.5], "optB88-vdW": [-12.6, -8.3, -5.3], "RPBE": [-15.9, -11.0, -7.6], "range": [3.3, 2.7, 2.3], "range_without_RPBE": [1.6, 1.4, 1.2]}}}, "in_rev-vdW-DF2": {"apart": {"Rh(acac)(cod)*": "Rh to 5 Rh; C to 1 Rh (×4); O to 1 Rh (×2); H to 1 Rh", "O*": "O to 2 Rh", "Rh(cyclo[CH2CH2CHCHCH2CHCHCH])(acac)*": "Rh to 5 Rh; C to 1 Rh (×6); O to 1 Rh", "OH*": "O to 2 Rh"}, "along_the_path": {"before": {"eV_against_the_top_on_the_structures_mesh": -1.18, "parting_C23–H25_Å": 1.1, "forming_H25–O36_Å": 2.19, "bonded": "Rh to 5 Rh; C to 1 Rh (×4); O to 1 Rh (×2); H to 1 Rh; O to 3 Rh"}, "top": {"eV_against_the_top_on_the_structures_mesh": 0.0, "parting_C23–H25_Å": 1.37, "forming_H25–O36_Å": 1.2, "bonded": "Rh to 5 Rh; O to 1 Rh (×2); C to 1 Rh (×3); H to 1 Rh; O to 3 Rh"}, "after": {"eV_against_the_top_on_the_structures_mesh": -0.25, "parting_C23–H25_Å": 1.93, "forming_H25–O36_Å": 0.99, "bonded": "Rh to 5 Rh; O to 1 Rh (×2); C to 1 Rh (×3); H to 1 Rh; O to 3 Rh"}}, "at_the_top": {"bonds_to_the_slab_Å": {"Rh1–Rh(s)": [2.62, 2.64, 2.73, 2.74, 2.84], "O7–Rh(s)": [2.37], "C8–Rh(s)": [2.18], "C10–Rh(s)": [2.39], "O15–Rh(s)": [2.02], "C18–Rh(s)": [2.14], "H19–Rh(s)": [1.92], "O36–Rh(s)": [2.04, 2.12, 2.14]}, "own_bonds_Å": {"C2–C6": 1.51, "Rh1–O7": 2.21, "C6–O7": 1.28, "C6–C8": 1.44, "C8–C10": 1.44, "C10–C11": 1.51, "C10–O15": 1.32, "Rh1–C16": 2.12, "C16–C18": 1.48, "C18–H19": 1.16, "C18–C20": 1.54, "C20–C23": 1.52, "C23–H25": 1.37, "C23–C26": 1.41, "Rh1–C28": 2.17, "C26–C28": 1.44, "C28–C30": 1.54, "C16–C33": 1.52, "C30–C33": 1.54, "H25–O36": 1.2}, "bader_charge_e": -0.99, "bader_charges_e": {"Rh1": 0.34, "C2": -0.01, "C6": 0.75, "O7": -1.09, "C8": -0.12, "C10": 0.65, "C11": 0.02, "O15": -1.03, "C16": -0.06, "C18": -0.12, "C20": 0.04, "C23": -0.15, "C26": -0.04, "C28": -0.08, "C30": 0.05, "C33": 0.04, "O36": -0.9}, "work_function_eV": {"clean": 5.14, "with_it": 4.32}, "d_band_centre_of_the_bonded_atoms_when_clean_eV": -1.74, "largest_move_of_a_slab_atom_Å": 0.14, "wavenumbers_cm-1": "1258i 53 57 72 82 90 94 108 124 134 142 152 177 180 199 209 232 235 245 271 293 296 301 321 332 344 371 397 402 406 473 482 494 504 548 568 608 632 652 683 714 789 794 815 829 843 863 881 885 895 938 950 960 969 981 990 993 996 1017 1053 1083 1121 1138 1143 1167 1176 1194 1198 1204 1214 1244 1253 1286 1295 1302 1325 1336 1336 1345 1364 1368 1406 1407 1414 1416 1424 1428 1431 1446 1489 2252 2858 2897 2899 2909 2920 2933 2966 2966 2970 2975 2990 2991 3000 3019 3023 3030 3053", "structure_Å": "Rh1 0.00 0.00 0.99; C2 2.46 -2.22 2.47; H3 3.27 -2.96 2.46; H4 2.06 -2.15 3.50; H5 1.65 -2.56 1.81; C6 2.94 -0.85 2.06; O7 2.09 0.04 1.69; C8 4.35 -0.55 2.21; H9 4.95 -1.35 2.65; C10 4.99 0.74 2.12; C11 6.44 0.85 2.52; H12 6.49 1.18 3.57; H13 6.94 1.60 1.90; H14 6.97 -0.11 2.41; O15 4.32 1.87 2.03; C16 -0.31 1.86 1.97; H17 0.24 2.56 1.32; C18 -1.77 2.07 1.86; H19 -1.94 3.21 1.68; C20 -2.66 1.67 3.05; H21 -2.18 2.02 3.98; H22 -3.61 2.23 2.97; C23 -3.00 0.19 3.10; H24 -3.88 -0.10 3.69; H25 -3.74 0.16 1.95; C26 -2.02 -0.81 2.92; H27 -2.40 -1.84 2.82; C28 -0.60 -0.65 2.97; H29 -0.11 -1.63 2.99; C30 -0.01 0.35 3.97; H31 -0.71 0.47 4.81; H32 0.91 -0.09 4.40; C33 0.33 1.71 3.33; H34 1.42 1.80 3.20; H35 0.03 2.55 3.99; O36 -4.16 0.44 0.86; Rh(s) -0.12 1.35 -1.38; Rh(s) 0.44 -1.32 -1.37; Rh(s) 2.28 0.46 -0.64; Rh(s) -2.26 0.98 0.08; Rh(s) -1.73 -1.77 0.05; Rh(s) 4.74 -0.47 0.07; Rh(s) 4.18 2.22 0.05; Rh(s) -2.81 3.60 0.03; Rh(s) -4.16 -0.89 -0.68; Rh(s) -4.75 1.80 -0.68"}}, "notes": ["Whatever has over nine atoms other than H is in a wider cell than the rest. Each energy is taken against its own cell's clean slab."], "doubts": ["Some of these results are doubtful; see the notes after them."], "notes_on_the_results": {"doubts": ["Rh(cyclo[CH2CH2CHCHCH2CHCHCH])(acac)* has a ring that lies on the slab, and holds its Rh by only one carbon, so it's well on the way to splitting."]}, "run_times": ["a search for a fragment's poses with the learned potential PET-MAD (155 atoms): 2,779 s on 16 vCPUs (AMD EPYC).", "a search for a step's saddles with the learned potential PET-MAD, 2 runs (156 atoms): 2,801 to 4,679 s each on 16 vCPUs (AMD EPYC, Intel Xeon).", "rev-vdW-DF2 search for a saddle and its ends in our DFT code, with the learned potential PET-MAD choosing the steps, 3 runs (156 atoms): 3,392 to 8,147 s each on 16 vCPUs (AMD EPYC, Intel Xeon).", "rev-vdW-DF2 relaxation of a slab in our DFT code (120 atoms): 124 s on 16 vCPUs (AMD EPYC).", "rev-vdW-DF2 single point on a slab in our DFT code, with a search for lower electronic states, 3 runs (120 to 156 atoms): 92 to 717 s each on 16 vCPUs (AMD EPYC).", "r²SCAN+rVV10 single point on a slab in our DFT code, with a search for lower electronic states, 2 runs (120 to 156 atoms): 231 to 516 s each on 16 vCPUs (AMD EPYC, Intel Xeon).", "optB88-vdW single point on a slab in our DFT code, with a search for lower electronic states, 2 runs (120 to 156 atoms): 122 to 150 s each on 16 vCPUs (AMD EPYC).", "RPBE single point on a slab in our DFT code, with a search for lower electronic states, 2 runs (120 to 156 atoms): 76 to 89 s each on 16 vCPUs (AMD EPYC).", "searches for saddles and their ends with a learned potential, and not DFT (156 atoms): 22 s on one shared H100.", "rev-vdW-DF2 force constants of an adsorbate by finite differences in our DFT code, 6 runs (156 atoms): 1,964 to 6,663 s each on 16 vCPUs (AMD EPYC, Intel Xeon)."]}